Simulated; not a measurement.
{"formula": "Ca4SeS3", "space_group": "P4/mmm", "property": "Seebeck coefficient against doping and temperature", "of": {"carriers": "electrons"}, "method": {"name": "Boltzmann equation at a constant relaxation time, on HSE06's bands with spin–orbit coupling, as our own script fitted them to its levels and r²SCAN's", "program": "The DFT code and BoltzTraP2 26.3.1", "known_error": "In our only tests with gaps over 1 eV in r²SCAN, on three oxides and TiCoSb, whose gaps reach 2.2 eV, it fell short of all 14 measured coefficients, typically by a third. Our checks add no k-points between the lines that a note describes, so a value can occasionally be off by several times what they show, above all where many bands cross near an edge, as in a supercell."}, "notes": ["Each mass is that of one parabolic band with as many electrons and the same conductivity or Seebeck coefficient.", "The values without an axis are for grains of all orientations side by side.", "While one sign of carrier conducts, the coefficient depends on how the relaxation time changes with energy, and not on its length. The second set of values has scattering in proportion to the density of states, which in doped crystals missed measurements by more, nearly always falling short, and sometimes had the wrong sign.", "The highest power factor is sought among the dopings of 10¹⁷ to 10²¹ per cm³ that give the coefficient the carriers' own sign, and leave the Fermi level within 0.5 eV of the gap.", "Doping only moves the Fermi level in the static crystal's bands, which is crude at 10²¹ per cm³. Phonon drag and polarons are left out, and whether the crystal can be so doped or so heated isn't calculated.", "The remaining notes are on the crystal's structure and ground state.", "The gap in r²SCAN is typically 20 to 30% too narrow, by our tests."], "structure": {"cell": {"a": 4.073, "c": 11.509}, "sites": [["Ca", "1a", 0, 0, 0], ["Ca", "1b", 0, 0, 0.5], ["Ca", "2h", 0.5, 0.5, 0.2552], ["Se", "1c", 0.5, 0.5, 0], ["S", "1d", 0.5, 0.5, 0.5], ["S", "2g", 0, 0, 0.2524]], "relaxed_in": "r²SCAN", "starting_structure": "a calculated one from the Open Quantum Materials Database"}, "values": {"net_doping_per_cm3": [1e+18, 1e+19, 1e+20, 1e+21], "seebeck_coefficient_microvolt_per_K": {"300 K": [-493, -298, -123, -31], "600 K": [-583, -386, -196, -61], "900 K": [-636, -438, -245, -89]}, "seebeck_coefficient_with_scattering_by_density_of_states_microvolt_per_K": {"300 K": [-444, -251, -90, -19], "600 K": [-536, -339, -155, -38], "900 K": [-588, -390, -200, -57]}, "seebeck_coefficient_by_axis_microvolt_per_K": {"a": {"300 K": [-490, -295, -122, -31], "600 K": [-582, -384, -196, -61], "900 K": [-636, -438, -245, -89]}, "c": {"300 K": [-499, -302, -125, -32], "600 K": [-586, -388, -198, -62], "900 K": [-638, -440, -246, -89]}}, "conductivity_over_relaxation_time_1e18_per_ohm_m_s": {"300 K": [0.07, 0.7, 6.9, 63], "600 K": [0.068, 0.68, 6.8, 62], "900 K": [0.067, 0.67, 6.6, 62]}, "conductivity_over_relaxation_time_by_axis_1e18_per_ohm_m_s": {"a": {"300 K": [0.072, 0.72, 7.0, 63], "600 K": [0.069, 0.69, 6.8, 63], "900 K": [0.067, 0.67, 6.7, 62]}, "c": {"300 K": [0.065, 0.66, 6.7, 62], "600 K": [0.066, 0.66, 6.6, 62], "900 K": [0.065, 0.65, 6.5, 61]}}, "fermi_level_above_the_conduction_band_bottom_eV": {"300 K": [-0.08, -0.02, 0.07, 0.35], "600 K": [-0.22, -0.1, 0.05, 0.34], "900 K": [-0.38, -0.2, 0.0, 0.33]}, "conductivity_mass_in_electron_masses": {"300 K": [0.4, 0.4, 0.41, 0.45], "600 K": [0.41, 0.41, 0.42, 0.45], "900 K": [0.42, 0.42, 0.43, 0.46]}, "seebeck_mass_in_electron_masses": {"300 K": [1.0, 1.0, 1.0, 1.0], "600 K": [1.0, 1.0, 1.0, 1.0], "900 K": [1.0, 1.0, 1.0, 1.0]}, "highest_power_factor_over_relaxation_time_1e10_W_per_m_K2_s": {"300 K": 10, "600 K": 29, "900 K": 52}, "doping_at_that_power_factor_per_cm3": {"300 K": 9e+19, "600 K": 2e+20, "900 K": 5e+20}, "seebeck_coefficient_at_that_power_factor_microvolt_per_K": {"300 K": -133, "600 K": -134, "900 K": -132}, "gap_of_these_bands_eV": 3.14}, "ground_state": {"method": "r²SCAN", "program": "dft", "energy_above_hull_meV_per_atom": 10, "magnetic_order": "none"}, "notes_on_the_results": {"notes": ["The bands are r²SCAN's, corrected by a fit to HSE06's own levels at 43 k-points. Near the edges the fit misses a point that is left out of it by about 1 meV, on average.", "The bands have a gap of 3.14 eV, against a gap of 2.59 eV in r²SCAN with spin–orbit coupling.", "Within 0.3 eV of their bottom, the conduction bands have minima at Γ (one valley), at M (one valley, shared by 2 bands, 0.01 eV higher) and at Z (one valley, 0.23 eV higher). Valleys with a barrier of under 15 meV between them count as one. Where two bands cross, the interpolation can make the crossing look like a valley.", "The sums count the calculated bands' states within 1.2 eV of the band edges, with BoltzTraP2's limit on the Fermi function's argument (fd._FD_XMAX) set to 60. For the second set, our script finds the mean squared velocity at each energy in bins of 0.005 meV, on up to eight randomly shifted k-meshes.", "BoltzTraP2 interpolated the bands from 550 k-points that symmetry leaves distinct, and misses further points near the edges by about 1 meV. The crystal's lattice planes lie up to 11.5 Å apart, so each k-point near a band edge was put on a line of 16 across the zone, at right angles to those planes. As a check, the sums were repeated with lines of half as many, and with a Fourier series that is smoother from one line to the next, each time with other random shifts. That changes the given tables of Seebeck coefficients and conductivities by 2% or less, with a coefficient's size taken as at least 86 μV/K and at most 500."]}, "run_times": {"this_property": ["r²SCAN+SOC single point with band energies, 3 runs (8 atoms, 50 k-points): from 10 s (bands at 30 k-points) to 28 s (bands at 81 k-points) on 16 vCPUs, summing to 65 s.", "r²SCAN+SOC single point with band energies (8 atoms, 50 k-points, bands at 10 k-points): 18 s on 4 vCPUs (Intel Xeon).", "Gaussian-process model of a hybrid's correction to the bands, 3 runs: 1 s each on 4 vCPUs (AMD EPYC), summing to 3 s.", "HSE06+SOC single point with band energies, 2 runs (8 atoms, 36 k-points, light settings): 61 s (bands at 18 k-points) and 85 s (bands at 15 k-points) on 16 vCPUs (Intel Xeon).", "r²SCAN+SOC single point with band energies, 3 runs (8 atoms, 50 k-points): from 40 s (bands at 133 k-points) to 79 s (bands at 132 k-points) on 16 vCPUs (Intel Xeon), summing to 2.8 min.", "BoltzTraP2, band interpolation and Boltzmann transport, 3 runs (8 atoms, 13 bands): from 17 s (550 irreducible k-points) to 19 s (295 irreducible k-points) on 4 vCPUs (AMD EPYC), summing to 53 s.", "BoltzTraP2, band interpolation and search for valleys (8 atoms, 13 bands, 158 irreducible k-points): 3 s on 4 vCPUs (AMD EPYC).", "Together these used 1.8 vCPU-hours."]}}